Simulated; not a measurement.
{"material": "amorphous Si₆₁B₃₉ at 2.450 g/cm³", "nominal_atomic_percent": {"B": 39.0, "Si": 61.0}, "how_its_cells_were_made": "Learned potentials (NEPs) cooled 6 melts of about 100 atoms (starting temperature 2400 to 2600 K) at 5.2 to 5.8 K/ps, at the stated density. Of several coolings of each, the amorphous one of lowest energy was annealed by the learned potential PET-MAD. The amorphous ones were 6 from NEP89. VASP, in r²SCAN+rVV10 without spin, then relaxed each glass's atoms at 0 K. Springs hindered gas molecules from forming while it was hot. The density is an input. So fast a quench leaves far more dangling bonds than a real film has, and the composition may really crystallise or unmix.", "cell": "Number 3 of 6. One cell's values scatter about the glass's.", "atoms_in_the_cell": {"B": 38, "Si": 60}, "structure": {"method": "A learned potential's quench, last relaxed in r²SCAN+rVV10 by our DFT code.", "cubic_cell_side_angstrom": 11.241, "positions_angstrom": {"B": [[5.31, 1.35, 5.9], [0.56, 10.25, 10.56], [0.46, 9.51, 2.25], [9.15, 0.13, 1.69], [9.77, 4.65, 9.93], [0.71, 9.26, 7.21], [4.36, 10.55, 4.1], [10.06, 10.36, 10.36], [2.61, 4.84, 2.37], [8.49, 5.86, 10.21], [8.91, 4.04, 4.06], [6.1, 8.45, 10.09], [4.49, 8.15, 10.74], [5.5, 10.13, 9.09], [0.6, 1.62, 1.92], [10.77, 1.7, 0.55], [4.86, 10.93, 5.8], [10.16, 7.41, 4.25], [6.3, 6.22, 4.84], [8.54, 1.24, 2.81], [1.72, 9.19, 5.73], [1.42, 9.94, 0.88], [10.95, 0.61, 10.35], [9.07, 10.16, 0.54], [3.82, 0.75, 6.8], [4.11, 10.42, 2.36], [4.26, 4.52, 7.24], [8.82, 4.69, 0.19], [10.25, 1.18, 2.35], [5.22, 9.69, 10.78], [7.55, 7.66, 1.86], [3.12, 0.21, 3.33], [9.4, 0.57, 11.17], [5.59, 0.51, 4.44], [2.96, 1.32, 10.26], [10.01, 9.86, 2.03], [10.92, 9.33, 0.58], [3.53, 7.16, 0.47]], "Si": [[8.72, 0.4, 5.63], [0.82, 4.6, 9.8], [0.19, 0.8, 5.12], [1.93, 2.54, 8.99], [2.98, 7.59, 9.6], [8.01, 1.74, 10.34], [3.21, 2.76, 7.0], [10.6, 3.76, 0.41], [2.7, 5.41, 4.32], [7.32, 9.02, 0.42], [7.55, 3.75, 7.43], [5.48, 11.13, 1.03], [11.04, 7.36, 0.5], [9.27, 6.93, 5.95], [3.6, 11.17, 8.82], [3.28, 9.11, 0.97], [1.49, 0.69, 0.19], [6.68, 8.01, 5.79], [10.19, 6.78, 9.72], [10.38, 5.42, 3.8], [10.8, 7.67, 7.65], [8.14, 8.06, 7.75], [1.78, 6.22, 0.14], [1.51, 2.74, 5.32], [0.62, 4.97, 2.01], [10.72, 10.94, 7.13], [4.32, 5.54, 1.42], [5.27, 9.45, 7.15], [8.95, 8.51, 3.09], [11.08, 1.56, 8.57], [1.12, 11.23, 2.99], [2.72, 10.94, 5.35], [8.9, 6.54, 0.93], [4.47, 8.59, 3.21], [7.91, 5.05, 5.5], [1.69, 2.99, 2.94], [7.69, 9.78, 4.53], [8.95, 10.16, 8.58], [2.78, 7.72, 4.48], [0.59, 8.45, 3.98], [7.33, 3.43, 0.58], [6.88, 0.09, 2.92], [9.29, 3.08, 8.79], [4.36, 1.95, 0.3], [7.0, 0.24, 8.83], [3.34, 8.18, 6.66], [6.89, 6.71, 9.27], [5.41, 2.74, 4.18], [3.12, 6.13, 7.78], [3.78, 2.07, 2.62], [5.71, 4.69, 8.64], [0.83, 5.69, 7.62], [0.67, 4.83, 5.47], [4.82, 4.95, 5.36], [7.5, 3.05, 2.94], [6.01, 6.78, 2.85], [5.27, 4.06, 11.0], [7.01, 1.57, 6.89], [1.74, 9.59, 8.98], [9.69, 2.19, 4.21]]}}, "density": {"method": "It's an input.", "g_per_cm3": 2.45}, "pressure": {"method": "The static pressure at that density, in r²SCAN+rVV10 by our DFT code.", "known_error": "It was within 1.5 GPa of VASP's in 19 films. It depends on the quench, and isn't a prediction of a deposited film's stress.", "gpa": -1.6}, "thermal_conductivity": {"method": "Calculated by the harmonic theory of Allen and Feldman, in r²SCAN+rVV10 without spin, by our plane-wave PAW DFT code. That relaxed the cell's atoms again at its volume, to 0.003 eV/Å, and found its force constants by perturbation theory, at 500 eV and the k-point (¼, ¼, ¼). They were interpolated to 4×4×4 wavevectors. The long-ranged forces of the Born charges are left out in this cell, where the filled and empty levels at that k-point, which may be a defect's, lie within 0.5 eV, and the levels there are smeared by 0.05 eV. A mode's diffusivity sums its couplings to the others by the heat flux, and we gave that sum's delta function a Gaussian's standard deviation of 1.3 meV, which is four spacings of the lower half of the modes. The modes have Bose–Einstein statistics, and the structure is frozen at every temperature. Anharmonicity, the long free paths of sound waves, any electrons' heat and a film's interfaces are left out.", "known_error": "It failed its check, and can read far too low. For 17 films of silicon nitride, silicon and carbon at room temperature, it gave a median 0.7 of the measured value, and 0.4 to 1.0 for eight in ten. It told them apart no better than one constant does. Hydrogenated silicon came out at a third of the measured value, and a bulk diamond-like carbon at under a tenth. Three carbon films read 0.8 to 1.5 at room temperature, and 0.4 to 0.9 at 100 K.", "cautions": ["Some of these results are doubtful; see the notes after them."], "at_300_k_w_per_m_k": 0.782, "along_x_y_and_z_at_300_k_w_per_m_k": [0.752, 0.82, 0.773], "by_temperature_w_per_m_k": {"100 K": 0.431, "150 K": 0.593, "200 K": 0.688, "250 K": 0.745, "300 K": 0.782, "400 K": 0.823, "500 K": 0.844, "600 K": 0.856}, "notes_on_the_results": {"cautions": ["In this cell, halving or doubling the Gaussian changes the value at 100 K by 14%."]}}, "run_times": ["r²SCAN+rVV10 relaxation, perturbation theory and Allen–Feldman sums in our DFT code (98 atoms): 437 s on 16 vCPUs (AMD EPYC)."]}